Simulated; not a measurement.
{"formula": "Sc8Ru2Ga", "space_group": "Imm2", "property": "surface energy and work function", "of": {"face": "(0 1 1)", "terminations": ["ScRu, with Sc at 0.45 Å beneath it as cut", "Sc, with Ga at 0.26 Å beneath it as cut"]}, "method": {"name": "r²SCAN on a slab", "program": "dft", "known_error": "In our r²SCAN tests, work functions were 0.2 eV too low on average and up to 0.7 (37 faces of 16 crystals), and five elements' mean surface energies within 21% of measurement; compounds' are untested."}, "notes": ["The surface stress is rough: in our test on one face of a metal, it went from 0.8 to 1.9 N/m with the mesh and the thickness.", "The slab's two sides differ, so its energy and stress are their means, and any pair of numbers is in the order of the terminations.", "The slab is bare and stoichiometric. A learned potential (PET-OMat) chose its cut and starting positions, from which r²SCAN relaxed it, with its middle held. A reconstruction may have been missed, and no other thickness was tried."], "values": {"mean_surface_energy_J_per_m2": 1.43, "work_function_eV": [3.51, 3.66], "mean_tensile_surface_stress_averaged_over_directions_N_per_m": 1.1, "outer_atoms_move_out_from_slab_middle_A": [{"Sc": -0.04, "Ru": -0.55}, {"Sc": -0.1}]}, "structure": {"cell": {"a": 4.807, "b": 14.65, "c": 6.443}, "sites": [["Sc", "2a", 0, 0, 0], ["Sc", "2b", 0, 0.5, 0.2155], ["Sc", "4d", 0, 0.166, 0.6317], ["Sc", "4d", 0, 0.2099, 0.0936], ["Sc", "4d", 0, 0.3877, 0.7765], ["Ru", "4d", 0, 0.3301, 0.3976], ["Ga", "2a", 0, 0, 0.4222]], "relaxed_in": "r²SCAN", "starting_structure": "a calculated one from the Alexandria database", "slab": {"atoms": 22, "thickness_A": 11.8, "surface_cell": {"a": 4.81, "b": 8.36, "gamma": 73.3}}}, "ground_state": {"method": "r²SCAN", "program": "dft", "energy_above_hull_meV_per_atom": 28, "magnetic_order": "none"}, "notes_on_the_results": {"notes": ["The cut breaks 26.0 Sc–Sc (3.04 to 3.53 Å), 7.8 Sc–Ga (2.78 to 3.06 Å) and 7.8 Sc–Ru (2.64 to 2.95 Å) bonds per nm², for the two new faces together.", "Another cut of this face gives 1.45 J/m², as the mean of its two sides."]}, "run_times": {"this_property": ["The learned potential PET-OMat, first guess at the structure, which DFT may not use (11 atoms): 7 s on 4 vCPUs (AMD EPYC).", "The learned potential PET-OMat, screening and relaxations of candidate slabs, 4 runs (at most 112 atoms): from 44 s (1 face) to 6.4 min (14 faces) on 16 vCPUs (AMD EPYC), summing to 9.4 min.", "r²SCAN relaxation in a fixed cell, 5 runs (cell with vacuum): from 43 s (22 atoms, 64 k-points, 5 steps) to 3.4 min (55 atoms, 18 k-points, 8 steps) on 16 vCPUs, summing to 9.9 min.", "r²SCAN single point, 10 runs: from 30 s (22 atoms, 108 k-points, cell with vacuum) to 3.4 min (22 atoms, 540 k-points) on 16 vCPUs, summing to 18 min.", "Together these used 9.8 vCPU-hours.", "These runs were for 5 cuts of its faces together."]}}